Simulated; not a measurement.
{"formula": "MnRh2Ir", "space_group": "P4/mmm", "property": "magnetic ground state among collinear orders", "method": {"name": "r²SCAN", "program": "dft", "known_error": "On metals of V to Ni other than oxides and halides in our tests, it told rightly whether a magnet has a net moment or is an antiferromagnet in 82 of 96, made strong magnets' net moments 14% too large on average, and gave moments to 13 of 22 that have no magnetic order. Its competing phases and elements may have used any of our builds. Put on one zero, their energies agreed within 0.13 meV per atom in nine of ten, but about one magnetic run in fifty ended in another state."}, "notes": ["The moments are spins alone, and a site's is that within a sphere whose radius is about 0.4 of its atom's shortest bond.", "The values with spin–orbit coupling rest on a further run, with no atom moved and the spins started along c. All the others leave it out.", "Plain r²SCAN's moments in the antiferromagnetic metals that we tested were about right where the measured ones are large, but 1 to 2 μB too high where those are about 2 μB or less. Plain r²SCAN also gives moments, small or large, to many metals that have no magnetic order."], "caution": "Some of these results are doubtful; see the notes after them.", "structure": {"cell": {"a": 3.793, "c": 3.82}, "sites": [["Mn", "1a", 0, 0, 0], ["Rh", "2e", 0, 0.5, 0.5], ["Ir", "1c", 0.5, 0.5, 0]], "relaxed_in": "r²SCAN", "starting_structure": "a calculated one from the Alexandria database"}, "values": {"magnetic_order": "antiferromagnetic", "kind_of_order_is_decided_in_this_method": true, "net_moment_μB_per_formula_unit": 0.0, "site_moments_μB": {"Mn": [3.6, -3.6]}, "with_spin_orbit": {"sizes_of_spin_moments_μB": {"Mn": 3.6}}, "without_it_on_the_same_k_points": {"sizes_of_spin_moments_μB": {"Mn": 3.6}}, "list_of_orders": [{"order": "the ground state's order (spins opposed in none of the Mn–Mn pairs at 3.79 Å and all at 3.82 Å)", "energy_meV_per_magnetic_atom": -88}, {"order": "spins opposed in half of the Mn–Mn pairs at 3.79 Å and none at 3.82 Å", "energy_meV_per_magnetic_atom": -82}, {"order": "parallel spins", "energy_meV_per_magnetic_atom": 0}, {"order": "spins opposed in all of the Mn–Mn pairs at 3.79 Å and none at 3.82 Å", "energy_meV_per_magnetic_atom": 5.3}]}, "ground_state": {"method": "r²SCAN", "program": "dft", "energy_above_hull_meV_per_atom": 20}, "notes_on_the_results": {"notes": ["By their coarse meshes of k-points, the list's energies can be several meV off.", "Spins are parallel out to 3.79 Å, and opposed in all of the Mn–Mn pairs at 3.82 Å and in none at 5.36 Å. The spins form alternating (001) layers, 3.8 Å apart.", "This is the lowest state found from seven collinear starts. The list's distances and energies, per Mn, are from rougher runs with fewer k-points, on the structure relaxed from parallel spins. With the full k-points, and relaxed only where that promised a gain, this state lies 92 meV per Mn below parallel spins. Relaxing this order promised next to no gain, so its structure is the one to which the parallel start relaxed. The list leaves out further states, from +15.9 up."]}}